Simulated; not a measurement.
{"formula": "Ag3PuCl6", "space_group": "R-3", "property": "magnetic ground state among collinear orders", "method": {"name": "r²SCAN+rVV10", "program": "dft", "known_error": "On compounds of Ce, Yb and the actinides in our tests, it told rightly whether a magnet has a net moment or is an antiferromagnet in 29 of 41, and gave moments to 30 of 43 that have no magnetic order."}, "notes": ["The moments are spins alone, and a site's is that within a sphere whose radius is about 0.4 of its atom's shortest bond.", "The values with spin–orbit coupling rest on a further run, with no atom moved and the spins started along c. All the others leave it out. A small change in an actinide's spin doesn't show that the coupling matters little.", "A partly filled 5f shell has several states in r²SCAN, and a calculation can end in one that is up to 0.1 eV per atom above the lowest, with another gap and another ranking of the magnetic orders.", "The moments on plutonium are the spins alone, without the orbital moment, which opposes the spin and is usually as large or larger. The real moments on plutonium, and their order, may be quite different, or they may vanish. With five 5f electrons plutonium's real moment is about 1 μB at most, and with six it is zero, so a larger spin here doesn't mean a larger real moment.", "r²SCAN puts the filled 5f levels of plutonium too high and the empty ones too low, so the real gap may be much wider than r²SCAN's, as it was by 1.5 to 2 eV in our tests of three dioxides.", "With spin–orbit coupling a gap in r²SCAN+rVV10 is usually too narrow, so it needn't be nearer the real one than the gap without."], "caution": "Some of these results are doubtful; see the notes after them.", "values": {"magnetic_order": "ferromagnetic", "kind_of_order_is_decided_in_this_method": false, "net_moment_μB_per_formula_unit": 5.0, "magnetisation_T": 0.23, "site_moments_μB": {"Pu": 4.71}, "with_spin_orbit": {"sizes_of_spin_moments_μB": {"Pu": 4.55}, "net_spin_moment_μB_per_formula_unit": 4.85}, "without_it_on_the_same_k_points": {"sizes_of_spin_moments_μB": {"Pu": 4.71}, "net_spin_moment_μB_per_formula_unit": 5.0}, "list_of_orders": [{"order": "parallel spins", "energy_meV_per_magnetic_atom": 0}, {"order": "spins opposed in 2/3 of the Pu–Pu pairs at 6.72 Å and 1/3 at 7.57 Å", "energy_meV_per_magnetic_atom": 0.2}, {"order": "spins opposed in 2/3 of the Pu–Pu pairs at 6.72 Å and 2/3 at 7.57 Å", "energy_meV_per_magnetic_atom": 0.3}, {"order": "spins opposed in none of the Pu–Pu pairs at 6.72 Å and all at 7.57 Å", "energy_meV_per_magnetic_atom": 0.4}]}, "structure": {"cell": {"a": 6.757, "c": 19.259}, "sites": [["Ag", "3a", 0, 0, 0], ["Ag", "6c", 0, 0, 0.3154], ["Pu", "3b", 0, 0, 0.5], ["Cl", "18f", 0.0126, 0.3261, 0.5861]], "relaxed_in": "r²SCAN+rVV10", "starting_structure": "a calculated one from the Alexandria database"}, "ground_state": {"method": "r²SCAN+rVV10", "program": "dft", "energy_above_hull_meV_per_atom": 52}, "notes_on_the_results": {"notes": ["By their coarse meshes of k-points, the list's energies can be several meV off.", "The lowest orders that were compared lie within 1 meV per magnetic atom of each other, so in this method the crystal would order only below about 10 K, if at all, unless other pairs of spins couple more strongly.", "The magnetic order is undecided, since the lowest states are too close to rank with confidence. One of them has opposed spins and no net moment, and the values are for another.", "This is the lowest state found from four collinear starts. The list's distances and energies, per Pu, are from rougher runs with fewer k-points, on the structure to which parallel spins first relaxed. With the two compared states relaxed and with the full k-points, the best other state lies 0.3 meV per Pu higher.", "Parallel spins gain 18.7 meV per Pu by a distortion that changes the crystal's symmetry, to which an opposed order led, and the comparison allows for that. Much of that gain may come from another filling of the f orbitals, and not from the atoms' moves.", "A distortion to a lower symmetry strains the crystal by up to 0.5% and shifts atoms by up to 0.01 Å, which is averaged out in the structure that is given. Before that averaging, Pu has 6 Cl (4 at 2.72 and 2 at 2.74 Å)."]}}